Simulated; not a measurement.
{"subject": "Segregation of Ti in place of Al to the coincidence interface of NiAl(110) with O-terminated α-quartz SiO2(0001)", "series": ["Guests in place of Al at the coincidence interface of NiAl(110) with O-terminated α-quartz SiO2(0001), in which the guest changes", "Ti in place of Al at the interfaces of NiAl (CsCl type), in which the other material or the faces that meet changes"], "method": "Plane-wave PAW r²SCAN, at a cutoff of 540 eV, with no spin–orbit coupling, zero-point energy or entropy. The periodic cell has 320 sites and one guest for every 1.74 nm² of the interface, 8.6 Å from its images. Its size is fixed, and its second interface, whose atoms are held, is 12.1 Å away across the NiAl. The learned potential PET-MAD proposed forms at the interface from 118 starts. r²SCAN relaxed 7 of those forms, mostly the likeliest to be lowest. The perfect crystal, in a cell of 128 sites, was searched likewise. Throughout, the perfect crystal included, the guest replaces one Al atom. It may prefer another sort of site, which isn't compared here. A guest beside a vacancy wasn't tried, and a large one may lie lower there. Nor was it tried on the sites of the SiO2 or inside that, where it may lie lower. Relaxations ran to 0.015 eV/Å, looser than the program's default, on 2 k-points with a Gaussian smearing of 0.25 eV. Each energy is a single point on 14 k-points, at a smearing of 0.15 eV, with a search for lower electronic states, extrapolated to no smearing. In those the program solves a few k-points and interpolates to the rest, which isn't its default, and the search's trials take a coarser mesh. The other cells' meshes are about as dense. The other methods are such single points on r²SCAN's lowest structures, scaled to their own volume of NiAl: PBEsol (510 eV, lengths × 0.9993) and RPBE (510 eV, lengths × 1.0186). Neighbours are an element's atoms up to 1.25 times as far as its nearest. A segregation energy is a form's energy less that of the guest's lowest form in the perfect crystal, so a negative one means that the interface binds it. Whether the guest would dissolve or precipitate isn't tested.", "known_errors": "In our tests on 6 cases at interfaces, twice the area moved the lowest segregation energy by 0.04 eV on average (8% of the mean size, and at most 0.11 eV), and the change in the work of separation by 0.07 eV on average (8% of the mean size, and at most 0.18 eV). Harder searches on other potentials found a form over 0.05 eV lower, in the bulk or at the interface, in none of 20 random cases, and on the faces in 4 of 20. None of those tests had a compound wire or SiO2. ", "lab_check": "Too few measurements could be compared to pass or fail our segregation energies at interfaces. Against the only one, a loosely measured enthalpy at Al's interface with Al₂O₃, r²SCAN bound the guest too weakly, by 57% of the measured size.", "clean_interface": {"method": "r²SCAN", "surface_cells_of_wire_and_partner": [15, 8], "angle_between_their_shortest_lattice_vectors_deg": 30.0, "wire_strain_percent": 0, "partner_principal_strains_percent": [2.9, 0.8], "wire_thickness_A": 12.1, "partner_thickness_A": 10.9, "wire_atoms_in_a_full_layer": 30, "wire_atoms_added_at_the_interface": 4, "wires_outer_layers": [{"atoms": 5, "spacing_from_the_partners_first_layer_A": 0.46}, {"atoms": 29, "spacing_from_the_partners_first_layer_A": 2.39}], "pairs_across_the_interface": {"Al-O": {"shortest_A": 1.72, "within_2.24_A": {"pairs_per_nm2": 14.4, "mean_A": 1.88}}, "Al-Si": {"shortest_A": 2.82}, "Ni-O": {"shortest_A": 2.18, "within_2.28_A": {"pairs_per_nm2": 1.1, "mean_A": 2.21}}, "Ni-Si": {"shortest_A": 3.21}}, "work_of_separation_J_m2": 5.68, "parted_face": "The faces keep the interface's own arrangement or number of atoms, so they aren't both perfect.", "work_of_adhesion_against_a_perfect_face_J_m2": 5.0, "work_of_parting_one_layer_within_the_wire_J_m2": 3.37, "bonds_that_the_partners_bare_face_formed_A": {"O-O": [1.44, 1.61, 1.61, 1.61, 1.61, 1.62, 1.62]}, "partner": "Every layer of it has distorted, by 0.31 to 1.19 Å.", "found_by": "learned potentials' searches over translations and the number of the wire's formula units, with the lowest forms relaxed in r²SCAN. The orientation and termination were chosen, and the interface was kept sharp.", "antisites": "The clean interface already has Ni on sites of the crystal's Al (1.3 to 1.6 Å from the plane). Sites here are named by their atoms in the clean cell. So a guest or vacancy in such an atom's place is really on the other sublattice, and its binding includes that antisite's removal, while the other element in its place restores the crystal's order."}, "in_the_perfect_crystal": [{"form": "in place of Al", "r²SCAN": {"site_without_the_guest": {"neighbours": "8 Ni at a mean 2.48 Å and 6 Al at a mean 2.86 Å", "Voronoi_volume_A3": 11.7}, "guest_to_neighbours_A": {"Ni": [2.49, 2.49, 2.49, 2.49, 2.49, 2.49, 2.49, 2.49], "Al": [2.88, 2.88, 2.88, 2.88, 2.88, 2.88]}, "guest_Voronoi_volume_A3": 11.9, "largest_move_of_the_host_A": 0.02, "guest_Bader_charge_e": 1.41, "guest_Hirshfeld_moment_muB": 0.0}, "PBEsol": {"guest_Hirshfeld_moment_muB": 0.0}, "RPBE": {"guest_Hirshfeld_moment_muB": 0.0}}], "at_the_interface": [{"form": "in place of Al, 0.9 Å from the plane", "such_places_per_nm2": 0.57, "r²SCAN": {"site_without_the_guest": {"neighbours": "2 O at a mean 1.96 Å and 5 Ni at a mean 2.61 Å", "Voronoi_volume_A3": 12.9}, "guest_to_neighbours_A": {"O": [2.01, 2.07], "Ni": [2.53, 2.6, 2.62, 2.67, 2.71]}, "guest_Voronoi_volume_A3": 13.9, "largest_move_of_the_host_A": 0.15, "guest_Bader_charge_e": 1.62, "guest_Hirshfeld_moment_muB": 0.0, "segregation_energy_eV": -1.06}, "PBEsol": {"guest_Hirshfeld_moment_muB": 0.0}, "RPBE": {"guest_Hirshfeld_moment_muB": 0.0}}, {"form": "in place of Al, 1.1 Å from the plane", "such_places_per_nm2": 0.57, "r²SCAN": {"site_without_the_guest": {"neighbours": "1 O at a mean 1.82 Å and 6 Ni at a mean 2.60 Å", "Voronoi_volume_A3": 14.0}, "guest_off_that_site_A": 0.41, "guest_to_neighbours_A": {"O": [1.98, 2.23], "Ni": [2.43, 2.62, 2.69, 2.76, 2.78, 2.81]}, "guest_Voronoi_volume_A3": 13.9, "largest_move_of_the_host_A": 0.62, "guest_Bader_charge_e": 1.67, "guest_Hirshfeld_moment_muB": 0.0, "segregation_energy_eV": -0.96}}, {"form": "in place of Al, 0.8 Å from the plane, towards the SiO2 (the tightest site)", "such_places_per_nm2": 0.57, "r²SCAN": {"site_without_the_guest": {"neighbours": "4 O at a mean 1.91 Å", "Voronoi_volume_A3": 9.9}, "guest_to_neighbours_A": {"O": [1.79, 1.88, 2.11, 2.19], "Ni": [2.34, 2.88]}, "guest_Voronoi_volume_A3": 10.6, "largest_move_of_the_host_A": 0.7, "guest_Bader_charge_e": 1.98, "guest_Hirshfeld_moment_muB": 0.0, "segregation_energy_eV": -0.72}}, {"form": "in place of Al, 0.9 Å from the plane", "such_places_per_nm2": 0.57, "r²SCAN": {"site_without_the_guest": {"neighbours": "1 O at a mean 1.82 Å", "Voronoi_volume_A3": 13.4}, "guest_to_neighbours_A": {"O": [1.9], "Ni": [2.51, 2.56, 2.56, 2.66, 2.69, 2.78]}, "guest_Voronoi_volume_A3": 14.0, "largest_move_of_the_host_A": 0.13, "guest_Bader_charge_e": 1.56, "guest_Hirshfeld_moment_muB": 0.0, "segregation_energy_eV": -0.64}}, {"form": "in place of Al, 1.1 Å from the plane", "such_places_per_nm2": 0.57, "r²SCAN": {"site_without_the_guest": {"neighbours": "1 O at a mean 1.93 Å and 7 Ni at a mean 2.61 Å", "Voronoi_volume_A3": 12.9}, "guest_to_neighbours_A": {"O": [2.02], "Ni": [2.49, 2.51, 2.57, 2.59, 2.64, 2.7, 2.75]}, "guest_Voronoi_volume_A3": 13.3, "largest_move_of_the_host_A": 0.09, "guest_Bader_charge_e": 1.53, "guest_Hirshfeld_moment_muB": 0.0, "segregation_energy_eV": -0.63}}, {"form": "in place of Al, 1.2 Å from the plane", "such_places_per_nm2": 0.57, "r²SCAN": {"site_without_the_guest": {"neighbours": "1 O at a mean 1.98 Å, 7 Ni at a mean 2.59 Å and 4 Al at a mean 2.97 Å", "Voronoi_volume_A3": 12.6}, "guest_to_neighbours_A": {"O": [2.02], "Ni": [2.45, 2.46, 2.59, 2.59, 2.65, 2.7, 2.76], "Al": [2.75, 2.96, 3.14, 3.15]}, "guest_Voronoi_volume_A3": 13.0, "largest_move_of_the_host_A": 0.53, "guest_Bader_charge_e": 1.53, "guest_Hirshfeld_moment_muB": 0.0, "segregation_energy_eV": -0.58}}, {"form": "in place of Al, 0.7 Å from the plane (the roomiest site)", "such_places_per_nm2": 0.57, "r²SCAN": {"site_without_the_guest": {"neighbours": "7 Ni at a mean 2.51 Å, 4 Al at a mean 2.99 Å and 2 O at a mean 3.17 Å", "Voronoi_volume_A3": 15.5}, "guest_off_that_site_A": 0.61, "guest_to_neighbours_A": {"O": [2.32, 2.38], "Ni": [2.44, 2.46, 2.55, 2.6, 2.79, 2.86, 2.96], "Al": [2.81, 3.13, 3.32, 3.39]}, "guest_Voronoi_volume_A3": 14.9, "largest_move_of_the_host_A": 0.46, "guest_Bader_charge_e": 1.5, "guest_Hirshfeld_moment_muB": 0.0, "segregation_energy_eV": -0.26}}], "lowest_form": {"segregation_energy_eV": {"r²SCAN": -1.06, "PBEsol": -0.87, "RPBE": -0.89}, "agreement": "The methods agree on the sign. In r²SCAN, PBEsol and RPBE the interface binds the guest. They span 0.19 eV, or 18% of the largest."}, "cohesion": {"method": "The cell is parted between its two materials by 13 Å of vacuum, with a dipole correction, and relaxed. The change in the work of separation is the guest's energy on the faces less that in its lowest form at the interface (Rice and Wang's measure), so a positive one strengthens it and a negative one embrittles it. This is ideal brittle parting, with no plasticity, and it matters only as far as the guest gathers there. r²SCAN relaxed 11 of the potential's forms on the faces. The two materials stay joined at the cell's second interface.", "lab_check": "This sort missed its lab check, of the sign of a guest's effect on adhesion. With the guest in the lowest form that counted on either face, r²SCAN (in some cases r²SCAN+rVV10) had the right sign in 12 of 13 cases where it lowers a measured adhesion, and in 6 of 11 where it raises one (3 of 11 before we found values on oxides' faces unsound, and stopped counting them). With the guest kept on the wire's face those were 9 of 13 and 9 of 11. Most of the measurements are loose, and a bare face can be far more reactive than a real one.", "doubts": ["The bare oxygen-rich face is far more reactive than a real one, and the lowest way of pairing its oxygens wasn't searched for.", "Some of these results are doubtful; see the notes after them."], "with_the_guest_on_the_face_of_the_wire": {"form": "in place of Al, 1.7 Å beneath the outermost plane of the face of NiAl, though open to the vacuum", "r²SCAN": {"site_without_the_guest": {"neighbours": "6 Ni at a mean 2.49 Å and 5 Al at a mean 2.94 Å"}, "guest_to_neighbours_A": {"Ni": [2.41, 2.45, 2.53, 2.56, 2.56, 2.57], "Al": [2.86, 2.87, 2.99, 3.02, 3.06]}, "largest_move_of_the_host_A": 0.06, "guest_Bader_charge_e": 1.36, "guest_Hirshfeld_moment_muB": 0.0, "change_in_work_function_eV": -0.01, "segregation_energy_eV": -0.1}, "PBEsol": {"guest_Hirshfeld_moment_muB": 0.0}, "RPBE": {"guest_Hirshfeld_moment_muB": 0.0}, "change_in_work_of_separation_eV_per_guest": {"r²SCAN": 0.96, "PBEsol": 0.84, "RPBE": 0.84}, "at_this_coverage": {"r²SCAN": {"J_m2": 0.09, "percent_of_the_clean_work": 1.6}}, "agreement": "The methods agree on the sign. In r²SCAN, PBEsol and RPBE it raises the work of this parting, which may not be the easiest. They span 0.12 eV, or 12% of the largest."}, "with_the_guest_on_the_face_of_the_other_material": "No value is given. That parting may be the easier one.", "notes_on_the_results": {"doubts": ["In r²SCAN, PBEsol and RPBE, on the faces, the cell without the guest is magnetic, and the guest can change its moments.", "The clean NiAl parts more easily within itself, so this isn't where the joint would break, and its own atoms may also gain by staying on the other face.", "So its faces are metastable, and the value of a guest that disturbs them is unsure by up to about 1.0 eV."]}}, "structure": {"about": "The lowest form at the interface, relaxed in r²SCAN, in Å, from the guest outwards. The interface is normal to z.", "cell": [[8.591, 0.0, 0.0], [0.0, 20.248, 0.0], [-0.206, -1.118, 22.998]], "atoms": "Ti 0.00 0.00 0.00; O -1.61 0.58 1.05; O 1.67 -0.60 1.07; Ni 1.44 1.98 -0.65; Ni -1.37 -2.13 -0.56; Ni 1.39 -2.17 -0.48; Ni 1.38 -0.05 -2.29; Ni -1.41 -0.09 -2.31; Al -2.83 -0.16 -0.26; Al 2.88 -0.05 -0.30; Al -0.09 2.01 -2.36; Al 0.02 -2.08 -2.41; Si -2.18 1.76 2.08; Si 2.14 -1.13 2.58; O 0.76 -1.44 3.35; O -0.96 2.49 2.89; Ni 0.02 4.01 -0.73; Al 0.03 -4.12 -0.38; Al -2.83 1.92 -2.39; O -2.95 2.80 1.08; Al 2.90 1.92 -2.46; Al 2.83 -2.11 -2.39; Al -2.85 -2.11 -2.41; Al 0.00 -0.06 -4.36; O 2.92 0.13 3.24; O -1.64 -2.54 3.39; O -3.15 0.97 3.15; O 3.05 -2.42 2.54; O 2.73 3.56 1.44; Ni 4.30 1.89 -0.51; Si -0.34 -2.15 4.28; Ni 4.28 -2.11 -0.56; Ni -4.26 -0.08 -2.37; Al -2.78 4.04 -0.24; Al 2.76 4.06 -0.27; Ni 1.53 3.96 -2.57; Ni -1.56 3.99 -2.56; Ni 1.38 -4.12 -2.46; Ni -1.44 -4.14 -2.44; Si 0.01 2.80 4.17; Ni 1.40 1.95 -4.44; Al -2.90 -4.13 -0.18; Ni -1.44 1.95 -4.45; Ni -1.41 -2.12 -4.38; Ni 2.86 -4.17 -0.54; Ni 1.41 -2.11 -4.42; O 0.19 1.40 4.94; Al 2.84 -0.08 -4.38; Al -2.84 -0.08 -4.38; O 1.48 3.40 3.75; O -3.27 -3.87 1.69; Al 3.49 -3.80 1.61; Si -2.22 -3.98 2.95; O -0.75 -1.07 5.39; Si 2.15 4.40 2.65; O -1.05 -4.96 2.58; Al -0.05 5.72 1.07; O -1.44 5.37 2.10; Si -4.32 0.38 4.12; Al -0.02 3.96 -4.55; Si -0.32 0.34 6.05; Al -0.02 -4.15 -4.46; O 0.24 -3.49 4.99; O 1.18 5.60 2.30; Ni -1.48 5.95 -0.84; Ni 1.40 6.02 -0.80; Ni 4.31 3.91 -2.31; Ni -1.38 -6.10 -0.63; Ni 1.34 -6.20 -0.44; O -4.02 -1.03 4.88; Ni -4.26 -4.11 -2.46; Ni 4.29 -2.09 -4.38; Ni 4.31 1.92 -4.46; O -0.63 3.89 5.19; Al -0.02 5.96 -2.64; O 1.03 -6.22 1.71; Ni 1.36 -0.06 -6.39; Ni -1.39 -0.09 -6.39; Al 0.03 -6.17 -2.48; Al -0.78 -6.41 1.69; Al 2.89 3.95 -4.55; Al 2.85 -4.12 -4.43; Al -2.92 3.96 -4.56; Al -2.85 -4.14 -4.44; O 3.99 1.48 5.26; Al 0.02 -2.12 -6.44; Al -0.02 1.95 -6.56; O 3.18 -5.21 3.10; O -3.06 -4.62 4.17; O -1.65 0.85 6.79; Al 2.82 -6.11 -2.36; Al 2.89 5.97 -2.64; O 0.88 0.14 7.09; O 3.52 5.45 3.10; Al -2.97 6.00 -2.63; O 3.48 -3.50 5.25; Al -2.89 -6.16 -2.45; Al 2.82 -2.10 -6.38; Al -2.84 -2.11 -6.40; Al 2.83 1.95 -6.49; Ni 4.20 6.02 -0.64; Al -2.83 1.95 -6.52; Si 2.30 -6.63 2.59; Si -2.03 6.63 2.85; Ni -4.28 -6.15 -0.56; Si 4.08 -2.14 5.96; O 2.90 -1.55 6.90; Si 0.01 -4.63 6.11; Ni 1.44 5.96 -4.62; Ni 4.32 -0.09 -6.36; Ni -1.49 6.00 -4.60; Ni 1.44 -6.16 -4.45; Ni -1.44 -6.20 -4.44; Si 4.00 -4.87 4.57; Al 3.90 6.57 1.59; Ni 1.40 3.95 -6.59; Ni 1.39 -4.15 -6.48; O -4.33 4.10 5.09; Ni -1.44 3.97 -6.61; Ni -1.44 -4.15 -6.51; Si 4.09 2.85 6.10; O -2.76 6.13 4.21; Ni -0.13 7.93 -0.42; O -3.22 -2.54 6.85; Si -0.31 5.16 6.15; O 2.72 3.00 6.95; O -0.20 -6.10 5.43; Si 2.00 -0.66 7.92; O -2.42 -7.66 1.67; Al -0.08 -8.20 -0.52; O -3.19 2.92 7.04; O -3.14 7.40 1.95; O -1.29 -4.31 7.00; O 0.07 6.45 5.26; Si -4.23 5.58 4.55; O -0.76 -7.62 3.35; O -0.82 7.72 3.14; Si -2.21 1.93 7.85; Al -2.75 7.94 -0.17; O 1.75 -7.22 4.01; O 3.18 -7.63 1.71; Ni 1.41 7.99 -2.46; Al 2.65 8.06 -0.25; Ni -1.50 7.99 -2.54; Al -0.01 -0.09 -8.53; O 1.34 -4.73 7.03; Al -2.81 -8.13 -0.10; Ni 1.49 -8.19 -2.32; Ni 4.25 -6.13 -4.41; Ni -1.51 -8.20 -2.45; O 2.85 8.03 1.72; O 0.98 4.93 7.09; Al 2.93 -8.22 0.01; Ni 4.26 5.99 -4.70; Si 0.27 -7.40 4.63; Al 2.82 -0.08 -8.28; Ni -1.33 -2.09 -8.41; Si -2.19 -3.26 7.85; Ni 4.34 -4.12 -6.42; Al -2.79 -0.12 -8.35; Ni 4.29 3.95 -6.64; Ni 1.43 -2.14 -8.54; Al -0.02 5.99 -6.63; Al -0.02 -6.17 -6.48; O -1.24 -2.20 8.60; Ni 1.37 1.94 -8.68; O -0.94 2.61 8.56; O -1.67 5.42 7.01; Si 0.10 7.86 4.50; Ni -1.36 1.93 -8.77; O 2.91 0.48 8.63; O 3.94 -6.15 5.52; Si 2.08 4.11 7.93; Al -0.02 8.01 -4.52; O 1.27 -1.58 9.03; Al 0.01 -8.20 -4.42; Si -2.05 -8.62 2.93; O 1.60 8.27 4.06; Al -2.89 -6.16 -6.43; Al 2.86 -6.16 -6.45; Al 2.81 5.97 -6.68; Al -2.87 5.97 -6.65; Ni 4.25 8.04 -2.37; O 3.69 6.67 5.52; Al -0.04 -4.15 -8.51; Al -0.52 9.34 1.50; Al 0.00 3.96 -8.62; Ni 4.26 -8.17 -2.29; Ni 4.23 -2.08 -8.28; Al 2.83 8.01 -4.48; O -3.12 1.29 8.99; Al -2.92 8.02 -4.51; Al 2.84 -8.18 -4.38; Ni 4.29 1.90 -8.50; Al 2.91 -4.10 -8.33; Al -2.93 -8.19 -4.42; Si 2.22 9.10 2.79; Al -2.86 -4.07 -8.54; Al 2.86 3.93 -8.63; Al -2.88 3.94 -8.65; Si -0.13 -1.95 9.79; O 1.36 3.52 9.24; O -3.13 -8.71 4.12; Si 1.90 -5.81 8.09; Ni -1.50 10.03 -0.60; O 1.05 9.90 2.06; Ni 1.32 10.09 -0.46; Si 0.00 2.91 9.85; Al -0.02 9.98 -2.44; O -3.01 -4.12 8.96; O 0.17 -8.72 5.53; O -3.85 -1.12 9.54; O 3.34 4.96 8.49; Ni 1.67 -0.20 -10.26; Ni 1.40 8.01 -6.53; Ni -1.46 8.00 -6.53; Si -4.33 0.40 9.52; Ni -1.46 -8.19 -6.42; O -0.59 9.00 5.39; O -1.61 -10.08 2.56; Ni 1.44 -8.18 -6.48; O 2.42 -7.17 7.36; Si 3.77 -7.44 6.50; Ni -1.68 -0.21 -10.45; Si -2.19 6.60 8.01; Ni -1.56 -6.13 -8.53; Ni 1.50 -6.15 -8.53; Al 2.82 10.03 -2.36; Ni -1.39 5.99 -8.76; Al -2.90 10.03 -2.49; O 3.19 -5.24 8.84; Ni 1.32 6.01 -8.82; Ni -2.89 -2.26 -10.16; O -0.63 -0.74 10.76; Al -0.08 -2.25 -10.57; Ni -4.22 10.03 -0.54; O 0.50 1.69 10.79; O -3.08 7.65 7.18; Ni 4.29 -0.18 -10.06; O 0.68 -6.15 9.10; Ni 1.43 10.03 -4.42; Si -4.35 8.01 6.26; Ni -1.45 10.06 -4.45; O 3.51 -8.83 5.73; Al 2.93 1.80 -10.60; Ni 1.62 -4.17 -10.21; Al 0.02 1.64 -11.03; Ni 4.22 8.01 -6.52; O 3.33 -10.11 3.34; Al -2.96 1.88 -10.60; O -3.48 -7.58 7.44; O 0.03 -3.27 10.70; O -3.84 9.14 5.22; Ni 4.22 -8.19 -6.42; Ni 4.30 -6.10 -8.41; O -0.84 7.27 8.56; Ni -1.43 3.83 -10.51; Al 3.07 -2.22 -10.65; Ni 1.52 3.97 -10.51; Ni 4.27 5.97 -8.69; O -3.09 6.11 9.24; O 2.99 8.58 7.09; O -0.83 3.89 10.85; Si -4.32 -9.71 4.59; Si -4.25 -4.70 9.81; Al -0.05 -8.14 -8.39; Al -3.70 -2.07 10.94; Al -0.05 8.06 -8.53; Ni 4.22 10.03 -4.41; O 3.70 -3.42 10.61; O 4.00 1.02 11.04; Si -0.38 -9.98 6.37; Ni 4.10 -4.40 -10.29; Al -0.02 10.04 -6.48; Si -4.37 5.29 9.81; O -1.21 -7.92 8.91; Al -2.93 8.01 -8.47; O -1.81 -9.60 7.03; Al 2.80 8.02 -8.55; Al 0.02 -6.07 -10.41; Al -2.94 -8.21 -8.34; O -3.71 4.12 10.75; Si -2.45 -8.63 8.15; Ni 4.23 4.07 -10.62; Al 2.90 -8.15 -8.56; Si -0.22 -7.17 9.94; Al -2.91 10.03 -6.46; Al 2.82 10.04 -6.50; O 1.54 8.05 9.19; Si 0.10 7.63 9.82; Si 1.98 9.21 8.17; O 0.35 6.37 10.84; Al -2.84 6.00 -10.70; Al -0.04 6.23 -10.98; Al -2.56 -5.68 -11.00; Al 2.81 6.10 -10.72; O 0.69 -10.36 7.49; O -3.73 -5.80 10.86; O 3.26 6.03 10.91; O -1.17 -6.51 11.12; Al 2.64 -6.24 -11.05; Ni -1.55 -8.02 -10.22; Ni 1.25 -8.20 -10.31; Ni -1.64 8.12 -10.36; Ni -1.49 10.05 -8.52; Ni 1.37 10.10 -8.59; Ni 1.35 8.27 -10.41; Ni -3.92 -7.53 -10.33; O 0.81 -7.95 10.97; O 2.72 -9.84 8.95; O -3.29 -9.48 9.24; Ni 4.26 10.01 -8.53; O -0.58 8.86 10.59; Ni 4.30 8.08 -10.40; O 3.55 -8.22 10.82; Si 3.89 -9.57 10.01; Al -0.21 10.22 -10.68; Al 2.86 10.18 -10.58; Al -3.02 10.24 -10.62; O 3.95 9.42 11.07"}, "run_times": ["relaxations with the learned potential PET-MAD, which propose the guest's sites, 3 runs (128 to 320 atoms): 47 to 2,812 s each on 16 vCPUs (AMD EPYC).", "r²SCAN relaxation, 2 runs (128 atoms): 140 to 173 s each on 8 vCPUs (AMD EPYC, Intel Xeon).", "r²SCAN single point, with a search for lower electronic states, in the DFT code, 11 runs (128 to 320 atoms): 41 to 884 s each on one H100.", "r²SCAN single point, with a search for lower electronic states, in the DFT code (128 atoms): 468 s on 16 vCPUs (Intel Xeon 6975P-C).", "PBEsol stresses of the perfect crystal, for its lattice, in the DFT code (2 atoms): 5 s on 16 vCPUs (AMD EPYC).", "PBEsol single point, with a search for lower electronic states, in the DFT code, 4 runs (128 to 320 atoms): 22 to 140 s each on one H100.", "PBEsol single point, with a search for lower electronic states, in the DFT code, 3 runs (128 to 320 atoms): 19 to 124 s each on one H200.", "RPBE stresses of the perfect crystal, for its lattice, in the DFT code (2 atoms): 7 s on 16 vCPUs (AMD EPYC).", "RPBE single point, with a search for lower electronic states, in the DFT code, 5 runs (128 to 320 atoms): 23 to 185 s each on one H100.", "r²SCAN relaxation, 2 runs (320 atoms): 22 to 61 s each on one H200.", "r²SCAN relaxation, 10 runs (320 atoms): 343 to 1,179 s each on 16 vCPUs (AMD EPYC, Intel Xeon).", "r²SCAN single point, with a search for lower electronic states, in the DFT code, 2 runs (320 atoms): 98 to 514 s each on one H200.", "r²SCAN relaxation, 14 runs (320 atoms): 17 to 162 s each on one H100.", "RPBE single point, with a search for lower electronic states, in the DFT code, 2 runs (320 atoms): 40 to 150 s each on one H200."]}